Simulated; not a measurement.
{"formula": "C9H4S4", "space_group": "C2/c", "property": "Bader charges", "method": {"name": "r²SCAN+rVV10, with Bader's analysis of the density", "program": "our DFT code", "known_error": "In our tests on over 100 crystals, our DFT code's and VASP's mean charges of an element differed by 0.01 e in the median, and by about 0.3 e at most, in perchlorates, where our DFT code's match a calculation with all the electrons."}, "notes": ["Sites are numbered by element in the order of the structure's list, and are given only where an element's atoms differ by 0.05 e or more.", "A Bader charge is not an oxidation state: in a salt it's usually smaller, and in an alloy it also counts how the atoms share the space.", "Our own script averages the atoms' charges, and gives any maximum of the density on a bond between two like atoms of a non-metal or metalloid to those atoms.", "The remaining notes are on the crystal's structure and ground state.", "In a crystal of molecules, the gap in r²SCAN+rVV10 was typically 35 to 45% narrower than by G₀W₀ in our tests."], "structure": {"cell": {"a": 22.741, "b": 3.93, "c": 20.86, "beta": 104.09}, "sites": [["C", "8f", 0.0338, 0.1541, 0.4414], ["C", "8f", 0.0414, -0.0099, 0.3853], ["C", "8f", 0.0833, 0.2179, 0.4947], ["C", "8f", 0.0995, 0.1123, 0.8821], ["C", "8f", 0.1196, 0.2847, 0.8309], ["C", "8f", 0.1416, 0.1245, 0.4923], ["C", "8f", 0.1433, 0.4182, 0.2283], ["C", "8f", 0.1494, 0.04, 0.9359], ["C", "8f", 0.1811, 0.3346, 0.8455], ["H", "8f", 0.0112, 0.2323, 0.0562], ["H", "8f", 0.0026, 0.0596, 0.8444], ["H", "8f", 0.0767, 0.3436, 0.5387], ["H", "8f", 0.1798, 0.18, 0.5334], ["S", "8f", 0.0807, 0.4338, 0.7543], ["S", "8f", 0.1388, 0.25, 0.1548], ["S", "8f", 0.2115, 0.4679, 0.2877], ["S", "8f", 0.2183, 0.1766, 0.9217]], "relaxed_in": "r²SCAN+rVV10", "starting_structure": "a measured one from the Crystallography Open Database"}, "values": {"mean_charges_e": {"C": -0.16, "H": 0.07, "S": 0.3}, "charges_of_unlike_sites_e": {"C1": -0.02, "C2": -0.02, "C3": -0.02, "C4": 0.04, "C5": -0.16, "C6": 0.0, "C7": -0.66, "C8": -0.2, "C9": -0.41, "S1": 0.32, "S2": 0.18, "S3": 0.41, "S4": 0.28}, "mean_basin_volumes_Å3": {"C": 10.6, "H": 6.8, "S": 25.8}}, "ground_state": {"method": "r²SCAN+rVV10", "program": "our DFT code", "energy_above_hull_meV_per_atom": 206, "magnetic_order": "none"}, "run_times": {"this_property": ["Our DFT code, r²SCAN+rVV10 single point with Bader charges (68 atoms, 60 k-points): 63 s on 16 vCPUs (Intel Xeon)."]}}